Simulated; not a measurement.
{"formula": "BaSi2", "space_group": "Pnma", "property": "large polarons", "method": {"name": "r²SCAN, by Fröhlich's model and Feynman's solution of it, from the band masses, the Born charges and the vibrations at Γ", "program": "dft", "known_error": "In our tests on six simple semiconductors and halides, the electrons' coupling lay within 20% of the value that follows from measurements in five (listed by Devreese, arXiv:cond-mat/0004497) and was half of it in CuCl (whose measured phonon we took from memory), and holes, edges of d or f bands and compounds of Pb, Bi or Po weren't tested."}, "notes": ["Masses are in electron masses, at the polar phonons' energy from each band edge, and α is the Fröhlich coupling. The model leaves out short-range forces, which can trap a carrier whatever its α.", "Here k is in the reciprocal vectors of the cell that is given."], "caution": "Some of these results are doubtful; see the notes after them.", "values": {"electron_frohlich_coupling": 0.712, "electron_polaron_binding_meV": 14, "electron_polaron_mass_m_e": 0.5, "hole_frohlich_coupling": 0.769, "hole_polaron_binding_meV": 15, "hole_polaron_mass_m_e": 0.62, "mean_longitudinal_polar_phonon_meV": 20}, "structure": {"cell": {"a": 9.019, "b": 6.762, "c": 11.605}, "sites": [["Ba", "4c", 0.0142, 0.25, 0.1923], ["Ba", "4c", 0.3418, 0.25, 0.9047], ["Si", "4c", 0.1981, 0.25, 0.4667], ["Si", "4c", 0.4142, 0.25, 0.5897], ["Si", "8d", 0.1948, 0.0733, 0.6445]], "relaxed_in": "r²SCAN", "starting_structure": "a calculated one from the Materials Project"}, "ground_state": {"method": "r²SCAN", "program": "dft", "energy_above_hull_meV_per_atom": 0, "magnetic_order": "none"}, "notes_on_the_results": {"notes": ["ε∞ is 10.32 and ε₀ is 17.3, and 1/ε∞ − 1/ε₀, as a mean over directions, is 0.0391. The longitudinal polar modes that screen most lie between 16 and 21 meV.", "Electrons, at the zone-boundary point k = (0, 0.5, 0.5): the conductivity mass is 0.44, and α uses ⟨√m⟩² = 0.48, over 2 bands. Summed over the polar modes, α is 0.71, and with a mean phonon of 20 meV the length √(ħ/2mω) is 20.1 Å. The polaron is bound by 14.2 meV, and its mass is 0.50. By direction and band, the masses run from about 0.21 to 1.0 or more, so one mass stands for them only roughly.", "Holes, at a point near k = (0, 0.31, 0): the conductivity mass is 0.54, and α uses ⟨√m⟩² = 0.56. Summed over the polar modes, α is 0.77, and with a mean phonon of 20 meV the length √(ħ/2mω) is 18.5 Å. The polaron is bound by 15.4 meV, and its mass is 0.62.", "With so narrow a calculated gap, ε∞ and a light band's mass can be far off, and the polarons' values with them.", "The remaining notes are on the crystal's structure and ground state.", "At its size, the gap in r²SCAN is typically 20 to 40% too narrow, by our tests, and can be under half the real one."]}, "run_times": {"this_property": ["r²SCAN DFPT Γ-point phonons, permittivity and Born charges with their ground state (24 atoms, 36 k-points, further k-points of its own for the field's response): 2.1 min on 16 vCPUs (AMD EPYC).", "r²SCAN single point with band energies, 2 runs (24 atoms, 18 k-points): 22 s (bands at 56 k-points) and 27 s (bands at 99 k-points) on 16 vCPUs (AMD EPYC).", "r²SCAN single point with band energies (24 atoms, 18 k-points, bands at 1 k-point): 14 s on 4 vCPUs (AMD EPYC).", "Together these used 47 vCPU-minutes."]}}